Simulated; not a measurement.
{"formula": "Ni12Al3Sn", "space_group": "P4/mmm", "property": "Bader charges", "method": {"name": "r²SCAN, with Bader's analysis of the density", "program": "our DFT code", "known_error": "In our tests on over 100 crystals, our DFT code's and VASP's mean charges of an element differed by 0.01 e in the median, and by about 0.3 e at most, in perchlorates, where our DFT code's match a calculation with all the electrons."}, "notes": ["Sites are numbered by element in the order of the structure's list, and are given only where an element's atoms differ by 0.05 e or more.", "A Bader charge is not an oxidation state: in a salt it's usually smaller, and in an alloy it also counts how the atoms share the space.", "Our own script averages the atoms' charges, and gives any maximum of the density on a bond between two like atoms of a non-metal or metalloid to those atoms.", "Electrons between the atoms, as in an electride, count as an atom's unless the density has a maximum there.", "The values leave out spin–orbit coupling."], "caution": "The crystal's structure or ground state is in some doubt; see the notes after the results.", "structure": {"cell": {"a": 3.578, "c": 14.209}, "sites": [["Ni", "1a", 0, 0, 0], ["Ni", "1b", 0, 0, 0.5], ["Ni", "2g", 0, 0, 0.2443], ["Ni", "4i", 0, 0.5, 0.1219], ["Ni", "4i", 0, 0.5, 0.365], ["Al", "1c", 0.5, 0.5, 0], ["Al", "2h", 0.5, 0.5, 0.2435], ["Sn", "1d", 0.5, 0.5, 0.5]], "relaxed_in": "r²SCAN", "starting_structure": "a calculated one, made by putting other elements into a structure from the Materials Project or the Crystallography Open Database and relaxing it with the learned potential PET-OMat"}, "values": {"mean_charges_e": {"Ni": -0.56, "Al": 2.03, "Sn": 0.6}, "charges_of_unlike_sites_e": {"Ni1": -0.61, "Ni2": -0.26, "Ni3": -0.58, "Ni4": -0.71, "Ni5": -0.45}, "mean_basin_volumes_Å3": {"Ni": 12.7, "Al": 5.1, "Sn": 14.4}}, "ground_state": {"method": "r²SCAN", "program": "our DFT code", "energy_above_hull_meV_per_atom": 10, "magnetic_order": "ferromagnetic", "kind_of_order_is_decided_in_this_method": false}, "notes_on_the_results": {"notes": ["The remaining notes are on the crystal's structure and ground state.", "The magnetic order is undecided, since the lowest states are too close to rank with confidence. DFT often gives a metal weak moments that the real one lacks, so this one's may not be real."]}, "run_times": {"this_property": ["Our DFT code, r²SCAN single point with Bader charges (16 atoms, 1,352 k-points, spin-polarised): 85 s on 16 vCPUs (AMD EPYC)."]}}